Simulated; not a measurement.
{"formula": "K3CuH4", "space_group": "Pmmn", "property": "refractive index and optical absorption", "method": {"name": "r²SCAN by independent particles, moved to HSE06's gap, without excitons, local fields, phonons or spin–orbit coupling", "program": "dft", "known_error": "In our tests on 54 crystals with direct gaps over 1.2 eV, it missed the refractive index measured below the gap by 3% on average, while Abbe numbers were about a quarter too high, and absorption near the edge was often only half the measured."}, "notes": ["The onsets share the error of HSE06's gap. In our tests on 80 compounds of Cu or Ag, HSE06 missed the measured gap by 0.35 eV on average, and was usually too narrow.", "Coordinates of k are in the reciprocal axes of the conventional cell.", "The remaining notes are on the crystal's structure and ground state.", "The gap in r²SCAN is typically 20 to 30% too narrow, by our tests."], "structure": {"origin_choice": 2, "cell": {"a": 5.624, "b": 8.449, "c": 5.806}, "sites": [["K", "2a", 0.25, 0.25, 0.1358], ["K", "4e", 0.25, 0.0024, 0.6869], ["Cu", "2b", 0.25, 0.75, 0.2831], ["H", "4e", 0.25, 0.5812, 0.146], ["H", "4f", 0.521, 0.25, 0.5338]], "relaxed_in": "r²SCAN", "starting_structure": "a calculated one from the Alexandria database"}, "values": {"refractive_index_at_long_wavelengths": 1.82, "electronic_permittivity": 3.32, "refractive_index_at_589_nm": 1.9, "refractive_index_at_589_nm_by_polarisation": {"along a": 1.92, "along b": 1.87, "along c": 1.92}, "birefringence_at_long_wavelengths": 0.031, "birefringence_at_589_nm": 0.046, "abbe_number": 13, "onset_of_direct_absorption_at_1_per_μm_eV": 3.51, "onset_above_band_gap_eV": 0.08, "onset_of_direct_absorption_at_10_per_μm_eV": 3.93, "direct_absorption_at_589_nm_per_μm": 0, "efficiency_of_an_ideal_solar_cell_0.5_μm_thick_by_direct_absorption_percent": 1.2}, "ground_state": {"method": "r²SCAN", "program": "dft", "energy_above_hull_meV_per_atom": 16, "magnetic_order": "none"}, "notes_on_the_results": {"notes": ["Every transition is moved up by 0.80 eV, which makes the least direct gap 3.47 eV, as in HSE06. The band gap in HSE06 is 3.43 eV, and without phonons nothing is absorbed between the two.", "The transition across r²SCAN's least direct gap, at a point near k = (0, 0, 0.2), is weak: its Kane energy 2|p|²/m is 0.60 eV, as a mean over polarisations (1.8 along a, 0.00 along b and 0.00 along c). The first transition at that point whose mean Kane energy is 1 eV or more lies 1.71 eV higher.", "Some polarisation reaches 1 per μm at 3.47 eV, and at 3.81 eV all of them do, a spread of 0.34 eV. By axis, it is first reached at 3.47 eV along a, 3.81 eV along b and 3.70 eV along c.", "Up to 10 eV, the mean ε₂, smoothed by 0.1 eV, has peaks of 5.4 at 5.2 eV and 3.2 at 8.1 eV."]}, "run_times": {"this_property": ["HSE06 single point with band energies (16 atoms, 32 k-points, bands at 5 k-points): 17 s on 16 vCPUs (Intel Xeon).", "r²SCAN single point with independent-particle optics (16 atoms, 72 k-points, 36-point k-mesh for the optics, 106 bands, k·p interpolation between the k-points): 54 s on 4 vCPUs (Intel Xeon).", "r²SCAN single point with independent-particle optics (16 atoms, 72 k-points, 1 k-point for the optics, 28 empty bands): 20 s on 4 vCPUs (Intel Xeon).", "Together these used 9.5 vCPU-minutes."]}}